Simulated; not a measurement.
{"formula": "Sr2Rh4SnGe3", "space_group": "P-4m2", "property": "Mössbauer parameters", "of": {"nucleus": "119Sn"}, "method": {"name": "r²SCAN", "program": "dft", "known_error": "In our tests its isomer shifts missed 27 measured ones by 0.12 mm/s on average, and its splittings were typically a quarter off, and too large for tin(II)."}, "notes": ["The parameters are for atoms at rest. Velocities are for the γ ray of 23.87 keV. The splitting has the sign of eQVzz, for the excited level's tabulated quadrupole moment Q of −132 mb (Stone, IAEA, INDC(NDS)-0833, 2021).", "The isomer shift is against CaSnO₃ or SnO₂, from the density at the nucleus by a straight line that is fitted to the measured shifts of 27 sites. How well it ranks similar crystals hasn't been tested.", "Spin–orbit coupling is left out, which can move the gradients at and beside Sn. In our tests it moved some heavy elements' by next to nothing, and Bi's in Bi₂Se₃ by over half."], "structure": {"cell": {"a": 4.326, "c": 10.412}, "sites": [["Sr", "2g", 0, 0.5, 0.2437], ["Rh", "1a", 0, 0, 0], ["Rh", "1b", 0.5, 0.5, 0], ["Rh", "2g", 0, 0.5, 0.6389], ["Sn", "1c", 0.5, 0.5, 0.5], ["Ge", "1d", 0, 0, 0.5], ["Ge", "2g", 0, 0.5, 0.8805]], "relaxed_in": "r²SCAN", "starting_structure": "a calculated one from the Alexandria database"}, "values": {"sites": {"Sn": {"isomer_shift_mm_per_s": 1.75, "quadrupole_splitting_mm_per_s": 1.13, "Vzz_1e21_V_per_m2": -13.6, "asymmetry": 0, "Vzz_axis": "along c"}}}, "ground_state": {"method": "r²SCAN", "program": "dft", "energy_above_hull_meV_per_atom": 76, "magnetic_order": "none"}, "notes_on_the_results": {"notes": ["By Löwdin's projections, Sn's valence shell holds 1.28 s and 2.55 p electrons, of which the p orbital along the axis of Vzz holds 0.97 electrons, and the two across it 0.79 each on average. These counts move charge from anions to cations, so they compare only between sites with like neighbours, and to about 0.03 electron. In our tests an imbalance of under 0.2 electron followed the gradient poorly. In a few test crystals an s electron was worth about +3.6 mm/s of shift, and a p electron −0.4."]}, "run_times": {"this_property": ["r²SCAN single point with electric field gradients (10 atoms, 2,000 k-points): 51 s on 16 vCPUs (Intel Xeon).", "r²SCAN single point with electric field gradients (10 atoms, 968 k-points): 87 s on 4 vCPUs (Intel Xeon).", "r²SCAN single point (10 atoms, 432 k-points): 80 s on 4 vCPUs (Intel Xeon).", "Together these used 25 vCPU-minutes."]}}